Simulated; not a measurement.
{"formula": "SrTaAsO6", "space_group": "P312", "property": "second-order optical susceptibility", "method": {"name": "r²SCAN perturbation theory to third order, for the electrons at low frequency with the ions held", "program": "The DFT code, with our own scripts for the figures over directions", "known_error": "In our tests on 17 crystals with gaps over 1.5 eV in r²SCAN, a main entry was typically 15% from the one measured with infrared light and at worst 3 times it, in NaNO₂, and small entries were far rougher."}, "notes": ["The response has local fields but no excitons, and keeps r²SCAN's own gap, which is about 3.3 eV on its k-mesh, though a mesh can miss the band edges.", "d is half of χ⁽²⁾, in Voigt's notation with x along a and z along c. Symmetry, and Kleinman's at low frequency, gives the entries that aren't listed, and all change sign in the inverted crystal.", "A powder's d is Kurtz and Perry's root mean square over orientations, which ignores phase matching. The largest d is a size, without its sign.", "Miller's ratio is the powder's d over the cube of the mean linear susceptibility.", "A direction in square brackets is a lattice vector's.", "The values leave out spin–orbit coupling.", "The remaining notes are on the crystal's structure and ground state.", "In a wide-gap oxide of Ti, V, Nb, Ta, Mo or W, the gap in r²SCAN is typically 0 to 15% below the measured edge of absorption, by our tests."], "structure": {"cell": {"a": 5.128, "c": 5.345}, "sites": [["Sr", "1a", 0, 0, 0], ["Ta", "1d", "1/3", "2/3", 0.5], ["As", "1f", "2/3", "1/3", 0.5], ["O", "6l", 0.3939, 0.0208, 0.3023]], "relaxed_in": "r²SCAN", "starting_structure": "a calculated one from the Alexandria database"}, "values": {"powder_d_pm_per_V": 1.31, "largest_d_with_pump_and_harmonic_polarised_alike_pm_per_V": 1.89, "light_polarised_for_that_d": "along [1 −1 0]", "d_pm_per_V": {"d22": 1.89}, "refractive_indices_for_light_polarised": {"across c": 1.988, "along c": 1.714}, "miller_ratio_pm_per_V": 0.073}, "ground_state": {"method": "r²SCAN", "program": "dft", "energy_above_hull_meV_per_atom": 71, "magnetic_order": "none"}, "run_times": {"this_property": ["r²SCAN DFPT Raman tensors and χ⁽²⁾ with their ground state (9 atoms, 3×3×3 k-mesh, 4×4×4 k-mesh for the density and further k-points of its own for the field's response): 43 s on 16 vCPUs (Intel Xeon)."]}}